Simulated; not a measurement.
{"formula": "C12H11IO", "space_group": "P-1", "property": "Bader charges", "method": {"name": "r²SCAN+rVV10, with Bader's analysis of the density", "program": "our DFT code", "known_error": "In our tests on over 100 crystals, our DFT code's and VASP's mean charges of an element differed by 0.01 e in the median, and by about 0.3 e at most, in perchlorates, where our DFT code's match a calculation with all the electrons."}, "notes": ["Sites are numbered by element in the order of the structure's list, and are given only where an element's atoms differ by 0.05 e or more.", "A Bader charge is not an oxidation state: in a salt it's usually smaller, and in an alloy it also counts how the atoms share the space.", "Our own script averages the atoms' charges, and gives any maximum of the density on a bond between two like atoms of a non-metal or metalloid to those atoms.", "The values leave out spin–orbit coupling.", "The remaining notes are on the crystal's structure and ground state.", "In a crystal of molecules, the gap in r²SCAN+rVV10 was typically 35 to 45% narrower than by G₀W₀ in our tests."], "structure": {"cell": {"a": 6.538, "b": 8.521, "c": 9.637, "alpha": 108.2, "beta": 89.8, "gamma": 95.89}, "sites": [["C", "2i", 0.0265, 0.3881, 0.1621], ["C", "2i", 0.011, 0.6753, 0.7101], ["C", "2i", 0.0549, 0.1892, 0.4655], ["C", "2i", 0.1058, 0.8242, 0.0415], ["C", "2i", 0.1171, 0.2369, 0.3451], ["C", "2i", 0.1324, 0.7697, 0.4708], ["C", "2i", 0.1849, 0.5601, 0.8681], ["C", "2i", 0.1988, 0.6349, 0.6479], ["C", "2i", 0.2607, 0.6819, 0.527], ["C", "2i", 0.2677, 0.7067, 0.9974], ["C", "2i", 0.3086, 0.5407, 0.728], ["C", "2i", 0.4562, 0.726, 0.0546], ["H", "2i", 0.0789, 0.8659, 0.1588], ["H", "2i", 0.1517, 0.4894, 0.1854], ["H", "2i", 0.1519, 0.1198, 0.5102], ["H", "2i", 0.1494, 0.9353, 0.0082], ["H", "2i", 0.1807, 0.8087, 0.3777], ["H", "2i", 0.1685, 0.446, 0.8981], ["H", "2i", 0.2613, 0.2035, 0.2938], ["H", "2i", 0.3024, 0.4094, 0.6632], ["H", "2i", 0.4073, 0.6525, 0.4777], ["H", "2i", 0.4288, 0.358, 0.9873], ["H", "2i", 0.4708, 0.588, 0.7522], ["O", "2i", 0.08, 0.2653, 0.0317], ["I", "2i", 0.4282, 0.067, 0.7719]], "relaxed_in": "r²SCAN+rVV10", "starting_structure": "a measured one from the Crystallography Open Database"}, "values": {"mean_charges_e": {"C": 0.03, "H": 0.05, "O": -1.1, "I": 0.11}, "charges_of_unlike_sites_e": {"C1": 0.5, "C2": -0.04, "C3": -0.05, "C4": 0.48, "C5": -0.04, "C6": -0.06, "C7": 0.01, "C8": -0.03, "C9": -0.05, "C10": -0.01, "C11": 0.01, "C12": -0.3, "H1": 0.05, "H2": 0.04, "H3": 0.05, "H4": 0.06, "H5": 0.04, "H6": 0.06, "H7": 0.06, "H8": 0.03, "H9": 0.04, "H10": 0.11, "H11": 0.02}, "mean_basin_volumes_Å3": {"C": 9.9, "H": 6.8, "O": 13.3, "I": 46.2}}, "ground_state": {"method": "r²SCAN+rVV10", "program": "our DFT code", "energy_above_hull_meV_per_atom": 206, "magnetic_order": "none"}, "notes_on_the_results": {"notes": ["The remaining notes are on the crystal's structure and ground state.", "Its volume ends 7% smaller than in the measured structure from which it began. The calculation leaves out thermal and zero-point expansion."]}, "run_times": {"this_property": ["Our DFT code, r²SCAN+rVV10 single point with Bader charges (50 atoms, 90 k-points): 31 s on 16 vCPUs (AMD EPYC)."]}}